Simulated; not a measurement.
{"formula": "CuZn", "space_group": "C2/m", "property": "orbital make-up of the electronic states", "method": {"name": "r²SCAN, with Löwdin's projections of the states", "program": "our DFT code", "known_error": "In our tests on 61 crystals, our DFT code and VASP agreed within 0.05 eV on a centre and 1 point on a share nine times in ten, but another choice of orbitals often changes a share by 10 to 60% of itself, and typically moves a centre by 0.1 eV, or by 0.3 for an early metal's d and 0.7 for a metal's p."}, "notes": ["Our DFT code projects the states on free atoms' orbitals, made orthogonal by Löwdin's method, and our own script averages over energy, so counts and shares are approximate.", "A shell's centre is the mean energy of the middle 80% of its filled states, over all its element's atoms, and its marks are the means around their 10% and 90% points. Its count includes its share of the bonds, so a formally empty shell has one too.", "In our tests against measurement (in arXiv:1505.05245 and arXiv:2007.11150), r²SCAN put the d states of Zn and Cd 1.6 to 3.2 eV too high.", "Energies are from the Fermi level, and states are counted down to −12 eV, or −17 for Zn 3d. A shell may have gaps between its marks, so its centre is a mean and needn't be a level. Weight in a distant band can pull a mark far out, and the centre too.", "Densities of states are of both spins, and are converged to about 5%, except beside narrow peaks and in dips. Those at the Fermi level are averaged over about 0.1 eV, so beside a steep edge they take in its tail."], "caution": "Some of these results are doubtful; see the notes after them.", "values": {"filled_shells": {"Cu 3d": {"electrons_per_atom": 9.8, "centre_eV": -3.34, "lower_mark_eV": -4.5, "upper_mark_eV": -2.4}, "Zn 3d": {"electrons_per_atom": 10.0, "centre_eV": -7.8, "lower_mark_eV": -8.3, "upper_mark_eV": -7.2}}, "states_at_the_fermi_level_per_eV_per_atom": 0.25, "mean_states_per_eV_per_atom_in_ranges_from_the_fermi_level": {"−1.5 to 0 eV": 0.3, "−0.3 to 0 eV": 0.26, "0 to 0.3 eV": 0.24, "0 to 1.5 eV": 0.21}, "shares_at_the_fermi_level_percent": {"Cu 3d": 15, "Zn 3d": 1, "the rest": 84}, "states_at_the_fermi_level_per_eV_per_atom_of_its_element": {"Cu 3d": 0.073, "Zn 3d": 0.007}}, "structure": {"cell": {"a": 9.323, "b": 2.723, "c": 4.32, "beta": 114.43}, "sites": [["Cu", "4i", 0.128, 0, 0.3169], ["Zn", "4i", 0.3792, 0, 0.1869]], "relaxed_in": "r²SCAN", "starting_structure": "a calculated one from the Alexandria database"}, "ground_state": {"method": "r²SCAN", "program": "our DFT code", "energy_above_hull_meV_per_atom": 18, "magnetic_order": "none"}, "repeats": [{"of": "the analysis of the shells", "report": ["Our own script projected VASP's r²SCAN states of our DFT code's structure on free atoms' orbitals, made orthogonal by Löwdin's method, so counts and shares are approximate.", "Filled states per atom, of the shells that this analysis covers, with their centre, and in brackets their mean energies around the 10% and the 90% mark: Cu 3d, 9.8 electrons at −3.35 eV (−4.50 to −2.41); Zn 3d, 10.0 electrons at −7.80 eV (−8.31 to −7.19).", "Energies are from the Fermi level, and states are counted down to −12 eV, or −17 for Zn 3d. A shell may have gaps between its marks, and a little weight in a distant band can pull either one far out."]}, {"of": "the analysis of the Fermi level", "report": ["Our own script projected VASP's r²SCAN states of our DFT code's structure on free atoms' orbitals, made orthogonal by Löwdin's method, so counts and shares are approximate.", "States at the Fermi level, per eV and per atom of each element: Cu 3d 0.073 and Zn 3d 0.006. So the states there are 15% Cu 3d, 1% Zn 3d and 84% in other orbitals.", "All the states, of both spins, per eV and atom: 0.247 at the Fermi level. Below it they average 0.258 over 0.3 eV and 0.297 over 1.5 eV, and above it 0.239 and 0.215.", "Within 1.5 eV of the Fermi level, and averaged over about 0.1 eV, that density is highest (0.37) at the lower end of that range. It is lowest (0.18) at +1.45 eV."]}], "notes_on_the_results": {"notes": ["Within 1.5 eV of the Fermi level the density of states, per eV and atom and averaged over about 0.1 eV, is highest (0.37) at the lower end of that range. Within 1.5 eV of the Fermi level it is lowest (0.18) at +1.45 eV.", "The rest of the states lies in shells that aren't named, such as most elements' outer s, or in no orbital, as between the atoms. At the Fermi level it is so large that the named shells are a poor description. Most metals' empty p shells aren't projected on, so their neighbours' counts and shares take in part of that weight.", "The remaining notes are on the crystal's structure and ground state.", "Another structure of this formula, a measured one (COD 9008814) in space group Pm-3m, lies 16 meV per atom below the crystal."]}, "run_times": {"this_property": ["Our DFT code, r²SCAN single point with density of states (4 atoms, 1,764 k-points, 10,625-point k-mesh for the density of states): 56 s on 16 vCPUs (Intel Xeon)."]}}